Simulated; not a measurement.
{"formula": "C14H13N5O2S", "space_group": "P-1", "property": "electric field gradients and quadrupole couplings", "method": {"name": "r²SCAN+rVV10", "program": "dft", "known_error": "In our tests on 74 crystals, 83 quadrupole couplings of various elements lay typically 10% from the measured ones, and within 25% four times in five, though small ones can be far off."}, "notes": ["The gradients are for atoms at rest. Vzz is the tensor's principal value of largest size. A coupling is the size of eQVzz/h, for the isotope's tabulated quadrupole moment Q (Stone, IAEA, INDC(NDS)-0833, 2021). A site's number counts its element's sites in the structure's order.", "Our tests had no ²H, and no ¹⁴N in a molecule. Where water or a CH₃, NH₃ or NH₄ group turns, a measured coupling is an average, and can be far smaller."], "caution": "Some of these results are doubtful; see the notes after them.", "structure": {"cell": {"a": 7.653, "b": 8.767, "c": 11.33, "alpha": 68.47, "beta": 85.52, "gamma": 73.81}, "sites": [["C", "2i", 0.0077, 0.2596, 0.351], ["C", "2i", 0.0427, 0.7934, 0.8332], ["C", "2i", 0.0821, 0.0476, 0.2097], ["C", "2i", 0.0819, 0.6868, 0.7638], ["C", "2i", 0.138, 0.1011, 0.3963], ["C", "2i", 0.1738, 0.9952, 0.3248], ["C", "2i", 0.2265, 0.0577, 0.5197], ["C", "2i", 0.253, 0.1322, 0.6907], ["C", "2i", 0.2706, 0.214, 0.9044], ["C", "2i", 0.3599, 0.5068, 0.3746], ["C", "2i", 0.421, 0.874, 0.7011], ["C", "2i", 0.4628, 0.2884, 0.2623], ["C", "2i", 0.4663, 0.3426, 0.364], ["C", "2i", 0.4653, 0.2221, 0.9074], ["H", "2i", 0.0217, 0.6606, 0.5925], ["H", "2i", 0.1063, 0.9666, 0.1542], ["H", "2i", 0.1847, 0.5667, 0.7989], ["H", "2i", 0.1827, 0.2935, 0.9525], ["H", "2i", 0.2674, 0.5816, 0.2927], ["H", "2i", 0.2725, 0.8726, 0.3599], ["H", "2i", 0.2802, 0.4841, 0.4607], ["H", "2i", 0.2567, 0.085, 0.9496], ["H", "2i", 0.3839, 0.3574, 0.1749], ["H", "2i", 0.45, 0.5811, 0.3806], ["H", "2i", 0.4754, 0.3531, 0.8674], ["H", "2i", 0.4471, 0.8506, 0.1453], ["H", "2i", 0.484, 0.8324, -0.0057], ["O", "2i", 0.1277, 0.8371, 0.0065], ["O", "2i", 0.2207, 0.5824, 1.0014], ["N", "2i", 0.1378, 0.7339, 0.9555], ["N", "2i", 0.1794, 0.17, 0.5755], ["N", "2i", 0.3519, 0.9073, 0.5795], ["N", "2i", 0.371, 0.9895, 0.7573], ["N", "2i", 0.4216, 0.7743, 0.5401], ["S", "2i", 0.1657, 0.2976, 0.7473]], "relaxed_in": "r²SCAN+rVV10", "starting_structure": "a measured one from the Crystallography Open Database"}, "values": {"sites": {"C1": {"Vzz_1e21_V_per_m2": 3.47, "asymmetry": 0.25}, "C2": {"Vzz_1e21_V_per_m2": -3.27, "asymmetry": 0.5}, "C3": {"Vzz_1e21_V_per_m2": 3.31, "asymmetry": 0.29}, "C4": {"Vzz_1e21_V_per_m2": 3.17, "asymmetry": 0.26}, "C5": {"Vzz_1e21_V_per_m2": 2.44, "asymmetry": 0.78}, "C6": {"Vzz_1e21_V_per_m2": 3.47, "asymmetry": 0.35}, "C7": {"Vzz_1e21_V_per_m2": -2.68, "asymmetry": 0.61}, "C8": {"Vzz_1e21_V_per_m2": 1.78, "asymmetry": 0.31}, "C9": {"Vzz_1e21_V_per_m2": 2.89, "asymmetry": 0.23}, "C10": {"Vzz_1e21_V_per_m2": 0.99, "asymmetry": 0.33}, "C11": {"Vzz_1e21_V_per_m2": -2.74, "asymmetry": 0.33}, "C12": {"Vzz_1e21_V_per_m2": 1.03, "asymmetry": 0.56}, "C13": {"Vzz_1e21_V_per_m2": 2.85, "asymmetry": 0.67}, "C14": {"Vzz_1e21_V_per_m2": 1.0, "asymmetry": 0.21}, "H1": {"Vzz_1e21_V_per_m2": 2.85, "asymmetry": 0.04, "isotope": "2H", "quadrupole_coupling_size_MHz": 0.197, "highest_NQR_line_MHz": 0.149}, "H2": {"Vzz_1e21_V_per_m2": 2.79, "asymmetry": 0.04, "isotope": "2H", "quadrupole_coupling_size_MHz": 0.193, "highest_NQR_line_MHz": 0.147}, "H3": {"Vzz_1e21_V_per_m2": 2.91, "asymmetry": 0.04, "isotope": "2H", "quadrupole_coupling_size_MHz": 0.201, "highest_NQR_line_MHz": 0.153}, "H4": {"Vzz_1e21_V_per_m2": 2.75, "asymmetry": 0.03, "isotope": "2H", "quadrupole_coupling_size_MHz": 0.19, "highest_NQR_line_MHz": 0.144}, "H5": {"Vzz_1e21_V_per_m2": 2.78, "asymmetry": 0.04, "isotope": "2H", "quadrupole_coupling_size_MHz": 0.192, "highest_NQR_line_MHz": 0.146}, "H6": {"Vzz_1e21_V_per_m2": 2.79, "asymmetry": 0.05, "isotope": "2H", "quadrupole_coupling_size_MHz": 0.193, "highest_NQR_line_MHz": 0.147}, "H7": {"Vzz_1e21_V_per_m2": 2.77, "asymmetry": 0.03, "isotope": "2H", "quadrupole_coupling_size_MHz": 0.192, "highest_NQR_line_MHz": 0.145}, "H8": {"Vzz_1e21_V_per_m2": 2.73, "asymmetry": 0.04, "isotope": "2H", "quadrupole_coupling_size_MHz": 0.189, "highest_NQR_line_MHz": 0.143}, "H9": {"Vzz_1e21_V_per_m2": 2.95, "asymmetry": 0.07, "isotope": "2H", "quadrupole_coupling_size_MHz": 0.204, "highest_NQR_line_MHz": 0.157}, "H10": {"Vzz_1e21_V_per_m2": 2.77, "asymmetry": 0.03, "isotope": "2H", "quadrupole_coupling_size_MHz": 0.191, "highest_NQR_line_MHz": 0.145}, "H11": {"Vzz_1e21_V_per_m2": 2.8, "asymmetry": 0.04, "isotope": "2H", "quadrupole_coupling_size_MHz": 0.194, "highest_NQR_line_MHz": 0.147}, "H12": {"Vzz_1e21_V_per_m2": 2.82, "asymmetry": 0.02, "isotope": "2H", "quadrupole_coupling_size_MHz": 0.195, "highest_NQR_line_MHz": 0.147}, "H13": {"Vzz_1e21_V_per_m2": 2.7, "asymmetry": 0.02, "isotope": "2H", "quadrupole_coupling_size_MHz": 0.187, "highest_NQR_line_MHz": 0.141}, "O1": {"Vzz_1e21_V_per_m2": -22.5, "asymmetry": 0.61, "isotope": "17O", "quadrupole_coupling_size_MHz": 14.0, "highest_NQR_line_MHz": 3.94}, "O2": {"Vzz_1e21_V_per_m2": -22.3, "asymmetry": 0.66, "isotope": "17O", "quadrupole_coupling_size_MHz": 13.8, "highest_NQR_line_MHz": 3.87}, "N1": {"Vzz_1e21_V_per_m2": -2.39, "asymmetry": 0.1, "Vzz_axis": "at 61° to its shortest bond (to O)", "isotope": "14N", "quadrupole_coupling_size_MHz": 1.18, "highest_NQR_line_MHz": 0.917}, "N2": {"Vzz_1e21_V_per_m2": -8.51, "asymmetry": 0.17, "Vzz_axis": "at 61° to its shortest bond (to C)", "isotope": "14N", "quadrupole_coupling_size_MHz": 4.21, "highest_NQR_line_MHz": 3.34}, "N3": {"Vzz_1e21_V_per_m2": -5.23, "asymmetry": 0.63, "Vzz_axis": "at 90° to its shortest bond (to N)", "isotope": "14N", "quadrupole_coupling_size_MHz": 2.58, "highest_NQR_line_MHz": 2.34}, "N4": {"Vzz_1e21_V_per_m2": -8.08, "asymmetry": 0.21, "Vzz_axis": "at 54° to its shortest bond (to C)", "isotope": "14N", "quadrupole_coupling_size_MHz": 4.0, "highest_NQR_line_MHz": 3.2}, "N5": {"Vzz_1e21_V_per_m2": 9.44, "asymmetry": 0.71, "Vzz_axis": "at 56° to its shortest bond (to C)", "isotope": "14N", "quadrupole_coupling_size_MHz": 4.67, "highest_NQR_line_MHz": 4.32}, "S": {"Vzz_1e21_V_per_m2": -20.0, "asymmetry": 0.93, "isotope": "33S", "quadrupole_coupling_size_MHz": 33.6, "highest_NQR_line_MHz": 19.1}}}, "ground_state": {"method": "r²SCAN+rVV10", "program": "dft", "energy_above_hull_meV_per_atom": 316, "magnetic_order": "none"}, "notes_on_the_results": {"notes": ["By Löwdin's projections, N2's p orbital along the axis of Vzz holds 1.61 electrons, and the two across it 1.17 each on average; N4's p orbital along the axis of Vzz holds 1.59 electrons, and the two across it 1.18 each on average; N5's p orbital along the axis of Vzz holds 0.96 electrons, and the two across it 1.42 each on average. These counts move charge from anions to cations, so they compare only between sites with like neighbours, and to about 0.03 electron. In our tests such counts followed large changes of a gradient, but not always those of about 10%.", "Where the asymmetry is near 1, Vzz's sign and axis say little.", "The remaining notes are on the crystal's structure and ground state.", "In our tests on crystals of molecules, so narrow a gap in r²SCAN+rVV10 was typically 25 to 40% narrower than HSE06's, which may itself be too narrow."]}, "run_times": {"this_property": ["r²SCAN+rVV10 single point with electric field gradients (70 atoms, 60 k-points): 32 s on 16 vCPUs (AMD EPYC).", "r²SCAN+rVV10 single point (70 atoms, 60 k-points): 45 s on 16 vCPUs (AMD EPYC).", "Together these used 21 vCPU-minutes."]}}